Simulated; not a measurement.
{"formula": "CuSbOSe", "space_group": "Pmc2_1", "property": "spin–orbit splittings at the band edges", "method": {"name": "r²SCAN with spin–orbit coupling", "program": "dft", "known_error": "In our tests on 11 semiconductors with no atom heavier than tellurium, r²SCAN's split-off energies were typically 5% under the measured ones (in Carrier and Wei, arXiv:cond-mat/0403409), while its gaps are usually too narrow, and its spin splittings have had only one test against measurement (Sakano et al., arXiv:1205.3005)."}, "notes": ["The bands, and so the gap, were made self-consistent with spin–orbit coupling, with no atom moved.", "Coordinates of k are in the reciprocal axes of the conventional cell.", "The remaining notes are on the crystal's structure and ground state.", "r²SCAN puts Cu's and Ag's filled d levels too high, so such a compound's gap is typically 0.6 to 1.1 eV too narrow, and can close."], "caution": "Some of these results are doubtful; see the notes after them.", "values": {"r²SCAN_gap_without_the_coupling_eV": 0.68, "r²SCAN_gap_with_the_coupling_eV": 0.66, "valence_top_at": "zone-boundary point k = (0.5, 0.5, 0)", "conduction_bottom_at": "zone-boundary point k = (0.5, 0.5, 0)", "valence_spin_splitting_meV": 0, "valence_spin_splitting_coefficient_α_eV_Å": "under 0.05", "conduction_spin_splitting_meV": 5, "conduction_spin_splitting_coefficient_α_eV_Å": 0.19}, "structure": {"cell": {"a": 10.678, "b": 9.776, "c": 5.69}, "sites": [["Cu", "4c", 0.1265, 0.0341, 0], ["Cu", "4c", 0.3277, 0.0353, 0.3132], ["Sb", "2a", 0, 0.3343, 0.6954], ["Sb", "2b", 0.5, 0.3223, 0.5722], ["Sb", "4c", 0.254, 0.4012, 0.1265], ["O", "4c", 0.1428, 0.4725, 0.8238], ["O", "4c", 0.3655, 0.4572, 0.4497], ["Se", "2a", 0, 0.2213, 0.1126], ["Se", "2b", 0.5, 0.1701, 0.1922], ["Se", "4c", 0.2327, 0.1614, 0.6435]], "relaxed_in": "r²SCAN", "starting_structure": "a calculated one from the Open Quantum Materials Database"}, "ground_state": {"method": "r²SCAN", "program": "dft", "energy_above_hull_meV_per_atom": 56, "magnetic_order": "none"}, "notes_on_the_results": {"notes": ["r²SCAN's gap with the coupling, 0.66 eV, is well under HSE06's with spin–orbit coupling, 1.24, which can make the spin splittings many times too large.", "Without the coupling, neither edge is a threefold level that lies clear of the other bands, so no split-off energy is given.", "Spins at the valence edge: the band's two branches lie within 1 meV of each other. Near the zone-boundary point k = (0.5, 0.5, 0) they have no splitting that is linear in k, or one with a coefficient under 0.05 eV Å. The fit gives about 0.019, which is too small to be resolved here.", "Spins at the conduction edge: the band's two branches lie 4.5 meV apart. The edge lies 0.012 Å⁻¹ from the zone-boundary point k = (0.5, 0.5, 0), where time reversal makes them meet, and under 1 meV lower than the band there. Near that point they part by 2αk, with a linear coefficient α of 0.19 eV Å along [1 0 0] and next to nothing across it. The spins keep mostly to one axis, along [0 1 0]. Their component along it makes up 98% of their squared length, with each direction of k weighted by its splitting squared. Rashba's pattern makes up 63% of the spins' squared length, with the same weights."]}, "run_times": {"this_property": ["r²SCAN+SOC single point with band energies (32 atoms, 45 k-points, with a search for the band edges over many further k-points): 6.8 min on 16 vCPUs (Intel Xeon)."]}}